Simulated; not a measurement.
{"material": "AlN with Mg on 16.7% of the cation sites and Zr on 16.7% of the cation sites, stress-free", "wanted": "its permittivity, stiffness and piezoelectric constants", "series": ["AlN with 8 Mg on cation sites and 8 X on cation sites, in a cell of 48 formula units, stress-free: the element X changes", "AlN with n Mg on cation sites and n Zr on cation sites, in a cell of 48 formula units, stress-free: the number n changes", "AlN with 8 X on cation sites and 8 Zr on cation sites, in a cell of 48 formula units, stress-free: the element X changes"], "method": "Plane-wave PAW DFT in our DFT code, at 0 K, in a neutral periodic cell of 48 formula units, Al32Mg8Zr8N48, with a smooth cutoff centred at 570 eV (510 in HSE06). Structures were searched with the learned potential PET-MAD, and relaxed on the forces of r²SCAN+rVV10. The cations are in one fixed quasi-random arrangement. The cell's a and c are relaxed, and it keeps its hexagonal shape. Values in r²SCAN, PBEsol, LDA and HSE06 are each relaxed again in that functional, on its own lattice. Gaps are between the last filled and the first empty level on four k-points that include Γ, after a search for lower electronic states. Optical permittivities and Born charges are by perturbation theory, on k-points that our DFT code refines. The ions' harmonic response, the stiffness and the Berry phases are by finite differences on the k-point (¼, ¼, ¼), and in HSE06 on those four points.", "definitions": "Permittivities are relative and at fixed strain, stiffnesses are at fixed field, and piezoelectric constants are the proper ones. All are those of one domain, with no part from moving walls, hopping defects or a change of phase. Axis 3 is c, from a cation to the anion that it bonds along c, and the tensors are averaged about it. d33f = e33/C33 and e31f = e31 − e33·C13/C33 are a clamped film's, kt² = e33²/(e33² + ε₀·ε33·C33), and the sound speed is the longitudinal one at open circuit. The effective polar frequency is that at which one vibration with all the Born charges' strength would give the ions' part of the permittivity. The shifts are means along axis 3, for a field or a strain along it, and linearity is tested only there. Coordinations are Hoppe's effective ones.", "known_errors": ["Mean errors of r²SCAN+rVV10 against measurements at room temperature, with marks that were set beforehand: undoped wurtzites' stiffness, 5% on 15 values (mark 10%); undoped wurtzites' piezoelectric constants, 17% on 6 values (mark 20%); undoped wurtzites' static permittivity, 8% on 5 values (mark 15%); AlScN's stiffness, 5% on 14 values (mark 10%) and 8% on 6 changes with doping (mark 50%); AlScN's piezoelectric constants e, 10% on 11 values (mark 20%) and 22% on 2 changes with doping (mark 50%); AlScN's piezoelectric constants d, 13% on 7 values (mark 30%); d33 in wurtzite alloys other than AlScN, 57% on 4 values (mark 30%), which misses; their gain in d33, 37% on 6 changes with doping (mark 50%); AlN alloys' coupling, 36% on 7 values (mark 30%) and 65% on 2 changes with doping (mark 50%), which misses; AlN alloys' sound speed, 6% on 5 values (mark 7%) and 20% on 3 changes with doping (mark 50%); AlN alloys' static permittivity, 19% on 8 values (mark 20%); wurtzites' optical permittivity, 12% on 11 values (mark 10%) and 37% on 5 changes with doping (mark 50%), which misses.", "For AlN and its alloys alone, the sizes were off by these amounts: static permittivity −35 to +15% (9 values); constants e −13 to +24% (14 values); constants d −22 to +28% (9 values); coupling −4 to +94% (7 values); stiffness −16 to +14% (19 values); optical permittivity −6 to −3% (3 values).", "Most alloys' measured values are films' or resonators', and laboratories differ by up to about half, so that error may not all be the method's. Strained films, GaN's piezoelectric constants and hosts other than AlN, GaN and ZnO weren't checked against measurements.", "Against denser k-meshes, in three alloys, the semilocal permittivities, stiffnesses and e33 moved by 0.2% at most, and the shears' e by under 2%.", "In 8 polar cells VASP, along our DFT code's patterns of shifts, differed on average by 12.6% in the ions' part of ε33, 1.2% in e33 and 0.3% in C33.", "In 12 nitride alloys, the standard deviation between two or three quasi-random arrangements was 0 to 8% in e33, 1 to 12% in d33f and 0 to 5% in ε33."], "phases": {"wurtzite": {"static_permittivity_33": {"r²SCAN+rVV10": 12.79, "r²SCAN": 12.78, "PBEsol": 13.75, "LDA": 13.53, "HSE06": 12.82}, "static_permittivity_11": {"r²SCAN+rVV10": 9.45, "r²SCAN": 9.47, "PBEsol": 10.05, "LDA": 9.86, "HSE06": 9.32}, "optical_permittivity_33": {"r²SCAN+rVV10": 5.15, "r²SCAN": 5.12, "PBEsol": 5.67, "LDA": 5.59, "HSE06": 4.93}, "optical_permittivity_11": {"r²SCAN+rVV10": 4.93, "r²SCAN": 4.91, "PBEsol": 5.39, "LDA": 5.33, "HSE06": 4.73}, "e33_C_per_m2": {"r²SCAN+rVV10": 2.37, "r²SCAN": 2.29, "PBEsol": 2.49, "LDA": 2.61, "HSE06": 2.41}, "e31_C_per_m2": {"r²SCAN+rVV10": -0.7, "r²SCAN": -0.67, "PBEsol": -0.72, "LDA": -0.76, "HSE06": -0.68}, "e15_C_per_m2": {"r²SCAN+rVV10": -0.31, "r²SCAN": -0.29, "PBEsol": -0.32, "LDA": -0.34, "HSE06": -0.29}, "d33_pm_per_V": {"r²SCAN+rVV10": 16.5, "r²SCAN": 15.5, "PBEsol": 20.6, "LDA": 21.4, "HSE06": 17.1}, "d31_pm_per_V": {"r²SCAN+rVV10": -6.1, "r²SCAN": -5.7, "PBEsol": -7.5, "LDA": -7.8, "HSE06": -6.2}, "d15_pm_per_V": {"r²SCAN+rVV10": -3.1, "r²SCAN": -3.0, "PBEsol": -3.6, "LDA": -3.6, "HSE06": -3.0}, "d33f_pm_per_V": {"r²SCAN+rVV10": 10.17, "r²SCAN": 9.77, "PBEsol": 11.97, "LDA": 12.1, "HSE06": 10.54}, "e31f_C_per_m2": {"r²SCAN+rVV10": -1.93, "r²SCAN": -1.83, "PBEsol": -2.15, "LDA": -2.3, "HSE06": -1.96}, "thickness_coupling_kt2_percent": {"r²SCAN+rVV10": 17.5, "r²SCAN": 16.5, "PBEsol": 19.7, "LDA": 20.9, "HSE06": 18.3}, "C33_GPa": {"r²SCAN+rVV10": 233, "r²SCAN": 234, "PBEsol": 208, "LDA": 216, "HSE06": 228}, "C11_GPa": {"r²SCAN+rVV10": 306, "r²SCAN": 305, "PBEsol": 286, "LDA": 300, "HSE06": 307}, "C12_GPa": {"r²SCAN+rVV10": 140, "r²SCAN": 137, "PBEsol": 136, "LDA": 145, "HSE06": 140}, "C13_GPa": {"r²SCAN+rVV10": 122, "r²SCAN": 119, "PBEsol": 119, "LDA": 127, "HSE06": 121}, "C44_GPa": {"r²SCAN+rVV10": 98, "r²SCAN": 98, "PBEsol": 90, "LDA": 94, "HSE06": 99}, "sound_speed_along_c_km_per_s": {"r²SCAN+rVV10": 8.72, "r²SCAN": 8.71, "PBEsol": 8.38, "LDA": 8.49, "HSE06": 8.68}, "gap_eV": {"r²SCAN+rVV10": 2.37, "r²SCAN": 2.38, "PBEsol": 2.0, "LDA": 1.96, "HSE06": 3.23}, "lattice_constants_A": {"r²SCAN+rVV10": [3.243, 5.039], "r²SCAN": [3.247, 5.052], "PBEsol": [3.251, 5.034], "LDA": [3.226, 4.986], "HSE06": [3.245, 5.032]}, "what_explains_them_in_r²SCAN+rVV10": {"c_over_a": 1.554, "mean_u": 0.3905, "least_and_most_buckling_of_a_column_A": [0.34, 0.66], "volume_per_cation_site_A3": 22.95, "density_g_per_cm3": 3.709, "by_element": {"Al": {"coordination": 3.9, "bond_A": 1.903, "bader_charge_e": 2.49, "born_charge_11_33_e": [2.62, 2.74], "shift_against_N_pm_per_MV_per_cm": 0.26, "shift_against_N_pm_per_percent_of_strain": 0.98}, "Mg": {"coordination": 3.9, "bond_A": 2.063, "bader_charge_e": 1.69, "born_charge_11_33_e": [1.84, 2.03], "shift_against_N_pm_per_MV_per_cm": 0.34, "shift_against_N_pm_per_percent_of_strain": 1.62}, "Zr": {"coordination": 4.0, "bond_A": 2.063, "bader_charge_e": 2.29, "born_charge_11_33_e": [3.84, 4.2], "shift_against_N_pm_per_MV_per_cm": 0.52, "shift_against_N_pm_per_percent_of_strain": 2.52}, "N": {"coordination": 3.8, "bond_A": 1.943, "bader_charge_e": -2.33, "born_charge_11_33_e": [-2.69, -2.87]}}, "largest_shear_stress_that_the_held_shape_leaves_GPa": 0.7, "effective_polar_frequency_11_33_per_cm": [600, 489], "ions'_part_of_the_permittivity_33": {"linear": 7.64, "between fields of ±1 MV/cm": 7.63}, "with_the_ions_clamped": {"e33_C_per_m2": -0.48, "C33_GPa": 388}, "ions'_part_of_e33_C_per_m2": {"linear": 2.84, "between strains of ±0.5%": 2.85}}}}, "changes": {"from": "AlN, stress-free", "the wurtzite phase's static permittivity along c": {"r²SCAN+rVV10": 3.64, "r²SCAN": 3.61, "PBEsol": 3.96, "LDA": 4.0, "HSE06": 3.67, "methods_agree_on_the_sign": "yes"}, "the wurtzite phase's e33, in C/m²": {"r²SCAN+rVV10": 0.86, "r²SCAN": 0.83, "PBEsol": 0.9, "LDA": 0.97, "HSE06": 0.88, "methods_agree_on_the_sign": "yes"}, "the wurtzite phase's d33 with its plane clamped, in pm/V": {"r²SCAN+rVV10": 6.25, "r²SCAN": 5.96, "PBEsol": 7.49, "LDA": 7.67, "HSE06": 6.52, "methods_agree_on_the_sign": "yes"}, "the wurtzite phase's thickness coupling kt², in %": {"r²SCAN+rVV10": 10.7, "r²SCAN": 10.1, "PBEsol": 12.1, "LDA": 13.0, "HSE06": 11.2, "methods_agree_on_the_sign": "yes"}, "the wurtzite phase's C33, in GPa": {"r²SCAN+rVV10": -151, "r²SCAN": -150, "PBEsol": -146, "LDA": -155, "HSE06": -153, "methods_agree_on_the_sign": "yes"}}, "r²SCAN+rVV10_structure_of_the_wurtzite_phase": {"cell_A": [[9.729, 0.0, 0.0], [0.0, 11.234, 0.0], [0.0, 0.0, 10.078]], "fractional_positions": {"Al": "0.9935 0.0098 0.9988; 0.1666 0.2411 0.0021; 0.0025 0.1605 0.2505; 0.9930 0.0068 0.5030; 0.1591 0.2492 0.5037; 0.9985 0.1693 0.7503; 0.1672 0.4085 0.7485; 0.9960 0.6739 0.2593; 0.1618 0.9306 0.2522; 0.9946 0.4965 0.5162; 0.9878 0.6682 0.7473; 0.1649 0.9325 0.7516; 0.3298 0.1668 0.2576; 0.5048 0.4030 0.2541; 0.5074 0.2448 0.5079; 0.3376 0.4930 0.0059; 0.5053 0.7536 0.9911; 0.5048 0.9277 0.2579; 0.5128 0.7570 0.5097; 0.4995 0.9142 0.7490; 0.8319 0.2392 0.9945; 0.6674 0.1567 0.2565; 0.6703 0.9971 0.5027; 0.8327 0.2435 0.5072; 0.6703 0.1603 0.7446; 0.8258 0.4103 0.7479; 0.6584 0.4998 0.9916; 0.8353 0.9248 0.2554; 0.6730 0.5004 0.5125; 0.8303 0.7557 0.5070; 0.6701 0.6685 0.7541; 0.8359 0.9224 0.7523", "Mg": "0.1646 0.4063 0.2483; 0.3394 0.0006 0.0018; 0.3392 0.0059 0.4924; 0.3314 0.1606 0.7382; 0.5036 0.4151 0.7445; 0.3422 0.6653 0.7583; 0.6693 0.9932 0.9962; 0.8259 0.7619 0.9948", "Zr": "0.9975 0.4946 0.9836; 0.1561 0.7636 0.9815; 0.1665 0.7607 0.5115; 0.5016 0.2467 0.9890; 0.3340 0.6710 0.2280; 0.3333 0.4909 0.4935; 0.8351 0.4079 0.2516; 0.6712 0.6703 0.2436", "N": "0.9972 0.0025 0.1914; 0.1627 0.2349 0.1896; 0.9949 0.1680 0.4401; 0.1462 0.4145 0.4512; 0.9987 0.0069 0.6896; 0.1506 0.2536 0.6889; 0.9992 0.1735 0.9409; 0.1804 0.4086 0.9439; 0.9965 0.5153 0.1907; 0.1506 0.7620 0.1993; 0.9910 0.6610 0.4515; 0.1479 0.9249 0.4382; 0.9961 0.4982 0.7095; 0.1529 0.7574 0.7182; 0.9888 0.6652 0.9323; 0.1547 0.9358 0.9392; 0.3343 0.0008 0.2162; 0.5043 0.2425 0.2023; 0.3323 0.1905 0.4445; 0.5230 0.4103 0.4431; 0.3327 0.9816 0.6922; 0.5150 0.2421 0.6918; 0.3246 0.1713 0.9443; 0.4971 0.4261 0.9487; 0.3468 0.4891 0.2019; 0.5055 0.7681 0.1846; 0.3469 0.6755 0.4408; 0.5180 0.9098 0.4417; 0.3195 0.4952 0.6901; 0.5150 0.7499 0.6926; 0.3370 0.6610 0.9785; 0.4997 0.9044 0.9335; 0.6699 0.9992 0.2046; 0.8333 0.2348 0.1875; 0.6716 0.1637 0.4449; 0.8339 0.4141 0.4571; 0.6702 0.9973 0.6908; 0.8339 0.2485 0.6932; 0.6786 0.1651 0.9313; 0.8156 0.4056 0.9441; 0.6593 0.4899 0.1860; 0.8440 0.7606 0.2047; 0.6715 0.6640 0.4496; 0.8365 0.9172 0.4465; 0.6808 0.5081 0.6955; 0.8322 0.7540 0.6944; 0.6587 0.6600 0.9476; 0.8489 0.9261 0.9340"}}, "run_times": ["one phase's search with PET-MAD, and its r²SCAN+rVV10 relaxations in our DFT code (96 atoms): 170 s on 4 vCPUs (AMD EPYC).", "one phase's search with PET-MAD, and its r²SCAN+rVV10 relaxations in our DFT code (96 atoms): 181 s on 8 vCPUs (AMD EPYC).", "r²SCAN+rVV10 relaxations and responses to fields and strains, for 1 phase, in our DFT code (96 atoms): 944 s on 8 vCPUs (AMD EPYC).", "the phases relaxed again in r²SCAN, in our DFT code, with steps from PET-MAD (96 atoms): 57 s on 4 vCPUs (AMD EPYC).", "r²SCAN relaxations and responses to fields and strains, for 1 phase, in our DFT code (96 atoms): 544 s on 8 vCPUs (AMD EPYC).", "the phases relaxed again in PBEsol, in our DFT code, with steps from PET-MAD (96 atoms): 48 s on 4 vCPUs (AMD EPYC).", "PBEsol relaxations and responses to fields and strains, for 1 phase, in our DFT code (96 atoms): 386 s on 8 vCPUs (AMD EPYC).", "the phases relaxed again in LDA, in our DFT code, with steps from PET-MAD (96 atoms): 43 s on 4 vCPUs (AMD EPYC).", "LDA relaxations and responses to fields and strains, for 1 phase, in our DFT code (96 atoms): 385 s on 8 vCPUs (AMD EPYC).", "HSE06 relaxations and responses to fields and strains, for 1 phase, in our DFT code (96 atoms): 144 s on one H200."]}